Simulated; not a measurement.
{"formula": "Tl2Mn3S6", "space_group": "C2/m", "property": "relaxed structure and formation energy", "method": {"name": "r²SCAN", "program": "our DFT code", "known_error": "On magnetic metals in our tests, it missed measured formation enthalpies by 0.08 eV per atom and volumes by 2% on average. Its competing phases and elements may have used any of our builds. Put on one zero, their energies agreed within 0.13 meV per atom in nine of ten, but about one magnetic run in fifty ended in another state."}, "notes": ["A learned potential took the relaxation's first steps, and DFT finished it. No distortion of lower symmetry was looked for, except any that an order of spins or orbitals brings, so the crystal may be unstable against one.", "The values with spin–orbit coupling rest on a further run, with no atom moved and the spins started along c. All the others leave it out. In our tests on six compounds, our DFT code and VASP differed by 0.01 eV per atom on average in the coupling's effect on the formation energy.", "The hull is built from a list of measured and predicted phases of these elements, in the same method. Most of those were relaxed by a learned potential and then loosely by DFT, which in a few left the potential's cell as it was.", "In our tests the cohesive energies of 22 transition metals missed by 0.4 eV per atom on average, and a compound carries its elements' errors in proportion.", "Without spin–orbit coupling, which lowers free atoms of Tl, Pb, Bi and Po, the cohesive energy is too high.", "The states at the Fermi level are averaged over about 0.1 eV.", "A label such as Mn1 counts that element's sites, in the structure's order.", "The formation energy is relative to hcp Tl, antiferromagnetic δ-Mn (lower in r²SCAN than its usual form) and orthorhombic S₈.", "Our list of phases has no other structure of this formula, so none was compared.", "Without a U, r²SCAN can turn an insulating sulfide or selenide with moments into a metal, as r²SCAN did GaV₄S₈ in our tests, though most such metals had no gap in HSE06 either.", "r²SCAN can give a metal moments that are too large, or that the real one lacks, and can choose the wrong order."], "structure": {"cell": {"a": 6.109, "b": 10.599, "c": 7.689, "beta": 105.54}, "sites": [["Tl", "4g", 0, 0.1661, 0], ["Mn", "2c", 0, 0, 0.5], ["Mn", "4h", 0, 0.3311, 0.5], ["S", "4i", 0.2741, 0, 0.3254], ["S", "8j", 0.2274, 0.1659, 0.6791]], "relaxed_in": "r²SCAN", "before_relaxation": {"source": "a calculated one from the Alexandria database", "space_group": "C2/m", "cell": {"a": 5.984, "b": 10.358, "c": 7.893, "beta": 104.62}, "sites": [["Tl", "4g", 0, 0.1664, 0], ["Mn", "2c", 0, 0, 0.5], ["Mn", "4h", 0, 0.3318, 0.5], ["S", "4i", 0.2767, 0, 0.3301], ["S", "8j", 0.2245, 0.1665, 0.6732]]}}, "values": {"formation_energy_eV_per_atom": -0.746, "energy_above_hull_meV_per_atom": 4, "cohesive_energy_eV_per_atom": 3.62, "band_gap_eV": 0.0, "states_at_fermi_level_per_eV_per_atom": 0.38, "unenhanced_sommerfeld_coefficient_mJ_per_K2_per_mol_of_atoms": 0.9, "density_g_per_cm3": 5.3, "volume_Å3_per_atom": 21.81, "magnetic_order": "ferromagnetic", "kind_of_order_is_decided_in_this_method": true, "net_moment_μB_per_formula_unit": 11.0, "formation_energy_with_spin_orbit_eV_per_atom": -0.722, "band_gap_with_spin_orbit_eV": 0.0, "states_at_fermi_level_with_spin_orbit_per_eV_per_atom": 0.37, "dimensions_of_bonding": 3, "is_polar": false, "nearest_neighbours_Å": {"Mn–S": 2.41, "Tl–S": 3.14}, "neighbours": {"Tl": "6 S (4 at 3.14 and 2 at 3.15 Å) and 3 Tl (1 at 3.52 and 2 at 3.53 Å)", "Mn1": "6 S (2 at 2.41 and 4 at 2.43 Å) [MnS₆ octahedron, angles 86 to 94°]", "Mn2": "6 S (2 at 2.42 and 4 at 2.43 Å) [MnS₆ octahedron, angles 85 to 94°]", "S1": "3 Mn (1 at 2.41 and 2 at 2.43 Å) and 2 Tl at 3.15 Å", "S2": "3 Mn (1 at 2.42 and 2 at 2.43 Å) and 2 Tl at 3.14 Å"}, "shortest_distances_of_other_pairs_Å": {"Mn–Mn": 3.51}, "lowest_mixture_of_other_formulas": [{"formula": "TlMn4S8", "space_group": "R-3m", "share_of_atoms": 0.675, "formation_energy_eV_per_atom": -0.769, "structure_is_from": "Alexandria"}, {"formula": "Tl2S", "space_group": "P3", "share_of_atoms": 0.195, "formation_energy_eV_per_atom": -0.436, "structure_is_from": "the Materials Project"}, {"formula": "MnS", "space_group": "F-43m", "share_of_atoms": 0.13, "formation_energy_eV_per_atom": -1.12, "structure_is_from": "the Materials Project"}], "energy_above_that_mixture_meV_per_atom": 4}, "notes_on_the_results": {"notes": ["Through its 6 S, Tl shares edges with 3 Tl and 6 Mn, and corners with 6 Mn. Through its 6 S, each Mn shares edges with 4 Tl and 6 Mn, and corners with 4 Tl.", "The MnS in the mixture lies 45 meV per atom below its usual form, which is in space group Fm-3m (COD 9008675).", "The relaxed crystal is itself among the listed phases, one from Alexandria."]}, "run_times": {"relaxation_and_ground_state": ["The learned potential PET-OMat, first guess at the structure, which DFT may not use (11 atoms): 9 s on 4 vCPUs (Intel Xeon).", "Our DFT code, r²SCAN single point, 12 runs (spin-polarised): from 12 s (11 atoms, 180 k-points, light settings) to 67 s (22 atoms, 80 k-points, light settings) on 4 vCPUs, summing to 5.6 min.", "Our DFT code, r²SCAN single point, 4 runs (spin-polarised, light settings): from 9 s (11 atoms, 180 k-points) to 37 s (44 atoms, 48 k-points) on 16 vCPUs, summing to 81 s.", "Our DFT code, r²SCAN single point (22 atoms, 90 k-points, spin-polarised, light settings): 3 s on one H100 GPU.", "Our DFT code, r²SCAN relaxation (11 atoms, 180 k-points, spin-polarised, 8 steps): 52 s on 4 vCPUs (AMD EPYC).", "Our DFT code, r²SCAN relaxation, 4 runs (spin-polarised): from 27 s (11 atoms, 384 k-points, 3 steps) to 3.5 min (44 atoms, 48 k-points, 12 steps) on 16 vCPUs, summing to 6.0 min.", "Our DFT code, r²SCAN relaxation, 6 runs (spin-polarised): from 4 s (11 atoms, 448 k-points, 4 steps) to 9 s (22 atoms, 90 k-points, 11 steps) on one H100 GPU, summing to 40 s.", "Our DFT code, r²SCAN single point with band energies (11 atoms, 448 k-points, bands at 300 k-points, spin-polarised): 4 s on one H100 GPU.", "Our DFT code, r²SCAN single point with band energies (11 atoms, 448 k-points, bands at 50 k-points, spin-polarised): 41 s on 4 vCPUs (Intel Xeon 6975P-C).", "Our DFT code, r²SCAN single point with density of states (11 atoms, 80 k-points, 640-point k-mesh for the density of states, spin-polarised): 29 s on 4 vCPUs (Intel Xeon 6975P-C).", "Our DFT code, r²SCAN+SOC single point with density of states (11 atoms, 80 k-points, 640-point k-mesh for the density of states): 48 s on 16 vCPUs (Intel Xeon).", "Together these used 2.7 vCPU-hours and 46 s of an H100."]}}